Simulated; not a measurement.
{"material": "amorphous Si₀.₉Be₀.₁O₁.₉ on 4H-SiC", "family": "amorphous insulators on GaN and silicon carbide", "design": {"channel": "4H-SiC", "host": "Si", "guest": "Be", "share": 0.1, "nitrogen": 0}, "what": "one periodic stack of amorphous Si₀.₉Be₀.₁O₁.₉ and 4H-SiC(0001), with two interfaces", "formula": "Be4C120H24O84Si154", "method": "Quenched from the melt with the learned potential PET-MAD, and partly relaxed in r²SCAN with the channel's inner planes held. The barriers use this stack's line-up, HSE06 edges for the channel, and dielectric-dependent PBE0 edges for the vibrating glass. The channel is two mirrored halves, whose backs are capped with hydrogen and face each other across a gap.", "check_against_measurements": {"summary": "Barriers for holes were compared with 18 photoemission values from three groups, mostly of simple oxides on GaN. A change of insulator within one group's values was 0.63 eV off, against 1.03 eV for predicting no change, but among the metal oxides alone it was hardly better than predicting no change. Barriers for electrons failed the same check (1.6 eV off, no better than no change), and oxynitrides, the interface's own dipole and the other properties are unchecked.", "properties": {"barrier for holes": {"bar": "missed, with an error in a change of 0.63 eV, where 0.5 was allowed and predicting no change gives 1.03", "least_change_taken_as_resolved": "0.65 eV"}}, "failed": {"barrier for electrons": "an error in a change of 1.63 eV, against a bar of 0.50 and 1.60 for predicting no change"}}, "known_limit": "Against 12 measured cases on GaN and SiC, ten of this method's conduction edges were within about 0.8 eV, as often high as low. MgO's was about 3 eV too low, and that of an oxide of Al and Ti 1.5 eV too high. So a change in the barrier for electrons between insulators was no better than predicting none.", "caveats": ["By our own rule, a cell is partly crystallised if its cations' strongest Bragg peak is over half a perfect crystal's. Glassy ones have 0.15 to 0.4 of it, and some lie between.", "The hybrid's gaps of these glasses can miss those of real films by about 2 eV either way. Silica's is 9.9 eV against a measured 8.9 (Afanas'ev and Stesmans, 2000), and MgO's barriers on GaN are 2.3 eV for holes and 0.1 for electrons, against a measured 1.2 and 2.8 (Supardan and colleagues, 2019)."], "against_photoemission": "This very pair wasn't compared. In the check's SiO₂ on 4H-SiC, the insulator's conduction edge over the channel's valence edge is 0.13 eV above one group's measured value, and the barrier for holes is 0.88 eV above one group's measured value. This design may miss by another amount.", "quench_ps": 13.8, "partly_crystallised": false, "strongest_bragg_peak_of_the_cations": 0.263, "barriers_ev": {"electrons": 1.707, "holes": 4.669}, "r2scan_gap_at_one_k_point_ev": 1.905, "largest_force_left_ev_angstrom": 0.118, "structure_from_learned_potential": {"lattice_angstrom": [[9.228, 5.328, 0.0], [-9.228, 5.328, 0.0], [0.0, 0.0, 46.268]], "sites_fractional": [["Si", 0.998, 0.5081, 0.5954], ["Si", 0.1664, 0.8401, 0.5937], ["Si", 0.9956, 0.0021, 0.5903], ["Si", 0.1677, 0.3363, 0.592], ["Si", 0.3333, 0.6678, 0.5914], ["Si", 0.3279, 0.1651, 0.5937], ["Si", 0.499, 0.5021, 0.5903], ["Si", 0.6683, 0.838, 0.5918], ["Si", 0.4995, 0.001, 0.5929], ["Si", 0.6653, 0.3425, 0.595], ["Si", 0.831, 0.6688, 0.5929], ["Si", 0.8323, 0.1683, 0.5925], ["C", 0.1661, 0.6712, 0.5804], ["C", 0.3335, 0.0025, 0.5791], ["C", 0.1652, 0.1689, 0.5786], ["C", 0.332, 0.5015, 0.5772], ["C", 0.4996, 0.8349, 0.5788], ["C", 0.4955, 0.3325, 0.5793], ["C", 0.665, 0.6696, 0.5782], ["C", 0.831, 0.0034, 0.5767], ["C", 0.6658, 0.1719, 0.5806], ["C", 0.8335, 0.5026, 0.5791], ["C", 0.9993, 0.8354, 0.5789], ["C", 0.0, 0.3392, 0.5808], ["Si", 0.1659, 0.6674, 0.5387], ["Si", 0.3334, 0.0005, 0.5383], ["Si", 0.1669, 0.1674, 0.5379], ["Si", 0.3331, 0.5, 0.5372], ["Si", 0.5, 0.8336, 0.5379], ["Si", 0.4992, 0.3326, 0.5383], ["Si", 0.6666, 0.6673, 0.5378], ["Si", 0.8327, 0.0005, 0.5371], ["Si", 0.6664, 0.168, 0.5389], ["Si", 0.8336, 0.5001, 0.5386], ["Si", 0.9998, 0.8332, 0.5381], ["Si", 0.9998, 0.3348, 0.5388], ["C", 0.1667, 0.5, 0.5244], ["C", 0.3333, 0.8333, 0.5244], ["C", 0.1667, 1.0, 0.5244], ["C", 0.3333, 0.3333, 0.5244], ["C", 0.5, 0.6667, 0.5244], ["C", 0.5, 0.1667, 0.5244], ["C", 0.6667, 0.5, 0.5244], ["C", 0.8333, 0.8333, 0.5244], ["C", 0.6667, 1.0, 0.5244], ["C", 0.8333, 0.3333, 0.5244], ["C", 0.0, 0.6667, 0.5244], ["C", 0.0, 0.1667, 0.5244], ["Si", 0.1667, 0.5, 0.4835], ["Si", 0.3333, 0.8333, 0.4835], ["Si", 0.1667, 1.0, 0.4835], ["Si", 0.3333, 0.3333, 0.4835], ["Si", 0.5, 0.6667, 0.4835], ["Si", 0.5, 0.1667, 0.4835], ["Si", 0.6667, 0.5, 0.4835], ["Si", 0.8333, 0.8333, 0.4835], ["Si", 0.6667, 1.0, 0.4835], ["Si", 0.8333, 0.3333, 0.4835], ["Si", 0.0, 0.6667, 0.4835], ["Si", 0.0, 0.1667, 0.4835], ["C", 0.1667, 0.6667, 0.4698], ["C", 0.3333, 0.0, 0.4698], ["C", 0.1667, 0.1667, 0.4698], ["C", 0.3333, 0.5, 0.4698], ["C", 0.5, 0.8333, 0.4698], ["C", 0.5, 0.3333, 0.4698], ["C", 0.6667, 0.6667, 0.4698], ["C", 0.8333, 0.0, 0.4698], ["C", 0.6667, 0.1667, 0.4698], ["C", 0.8333, 0.5, 0.4698], ["C", 0.0, 0.8333, 0.4698], ["C", 0.0, 0.3333, 0.4698], ["Si", 0.1667, 0.6667, 0.429], ["Si", 0.3333, 0.0, 0.429], ["Si", 0.1667, 0.1667, 0.429], ["Si", 0.3333, 0.5, 0.429], ["Si", 0.5, 0.8333, 0.429], ["Si", 0.5, 0.3333, 0.429], ["Si", 0.6667, 0.6667, 0.429], ["Si", 0.8333, 0.0, 0.429], ["Si", 0.6667, 0.1667, 0.429], ["Si", 0.8333, 0.5, 0.429], ["Si", 0.0, 0.8333, 0.429], ["Si", 0.0, 0.3333, 0.429], ["C", 1.0, 0.5, 0.4155], ["C", 0.1667, 0.8333, 0.4155], ["C", 0.0, 0.0, 0.4155], ["C", 0.1667, 0.3333, 0.4155], ["C", 0.3333, 0.6667, 0.4155], ["C", 0.3333, 0.1667, 0.4155], ["C", 0.5, 0.5, 0.4155], ["C", 0.6667, 0.8333, 0.4155], ["C", 0.5, 1.0, 0.4155], ["C", 0.6667, 0.3333, 0.4155], ["C", 0.8333, 0.6667, 0.4155], ["C", 0.8333, 0.1667, 0.4155], ["Si", 1.0, 0.5, 0.3746], ["Si", 0.1667, 0.8333, 0.3746], ["Si", 0.0, 0.0, 0.3746], ["Si", 0.1667, 0.3333, 0.3746], ["Si", 0.3333, 0.6667, 0.3746], ["Si", 0.3333, 0.1667, 0.3746], ["Si", 0.5, 0.5, 0.3746], ["Si", 0.6667, 0.8333, 0.3746], ["Si", 0.5, 1.0, 0.3746], ["Si", 0.6667, 0.3333, 0.3746], ["Si", 0.8333, 0.6667, 0.3746], ["Si", 0.8333, 0.1667, 0.3746], ["C", 0.1667, 0.6667, 0.361], ["C", 0.3333, 0.0, 0.361], ["C", 0.1667, 0.1667, 0.361], ["C", 0.3333, 0.5, 0.361], ["C", 0.5, 0.8333, 0.361], ["C", 0.5, 0.3333, 0.361], ["C", 0.6667, 0.6667, 0.361], ["C", 0.8333, 0.0, 0.361], ["C", 0.6667, 0.1667, 0.361], ["C", 0.8333, 0.5, 0.361], ["C", 0.0, 0.8333, 0.361], ["C", 0.0, 0.3333, 0.361], ["H", 0.1667, 0.6667, 0.3379], ["H", 0.3333, 0.0, 0.3379], ["H", 0.1667, 0.1667, 0.3379], ["H", 0.3333, 0.5, 0.3379], ["H", 0.5, 0.8333, 0.3379], ["H", 0.5, 0.3333, 0.3379], ["H", 0.6667, 0.6667, 0.3379], ["H", 0.8333, 0.0, 0.3379], ["H", 0.6667, 0.1667, 0.3379], ["H", 0.8333, 0.5, 0.3379], ["H", 0.0, 0.8333, 0.3379], ["H", 0.0, 0.3333, 0.3379], ["Si", 0.9993, 0.5065, 0.9978], ["Si", 0.1697, 0.8425, 0.999], ["Si", 0.0051, 0.0064, 0.0015], ["Si", 0.1732, 0.3398, 0.9996], ["Si", 0.3365, 0.6673, 0.0004], ["Si", 0.3361, 0.1712, 0.0019], ["Si", 0.5009, 0.5028, 0.0024], ["Si", 0.668, 0.8357, 0.0016], ["Si", 0.5036, 0.9994, 0.0004], ["Si", 0.6616, 0.3309, 0.0013], ["Si", 0.8347, 0.6756, 0.9985], ["Si", 0.8318, 0.1656, 0.9992], ["C", 0.1681, 0.6716, 0.0115], ["C", 0.3378, 0.0031, 0.0136], ["C", 0.1698, 0.173, 0.0147], ["C", 0.3341, 0.5028, 0.0154], ["C", 0.5002, 0.8334, 0.0146], ["C", 0.5003, 0.3362, 0.015], ["C", 0.669, 0.6698, 0.0139], ["C", 0.8364, 0.0032, 0.014], ["C", 0.6683, 0.1675, 0.0141], ["C", 0.8317, 0.5035, 0.0118], ["C", 0.0019, 0.8365, 0.0137], ["C", 0.0007, 0.3367, 0.0108], ["Si", 0.1668, 0.6677, 0.0536], ["Si", 0.3341, 0.0001, 0.0544], ["Si", 0.1673, 0.1682, 0.0549], ["Si", 0.3332, 0.5002, 0.0552], ["Si", 0.4996, 0.833, 0.0548], ["Si", 0.4997, 0.3335, 0.0552], ["Si", 0.6675, 0.6675, 0.0546], ["Si", 0.834, 0.0008, 0.0546], ["Si", 0.667, 0.1665, 0.0546], ["Si", 0.8333, 0.501, 0.0537], ["Si", 0.0002, 0.8334, 0.0544], ["Si", 1.0, 0.334, 0.0534], ["C", 0.1667, 0.5, 0.0679], ["C", 0.3333, 0.8333, 0.0679], ["C", 0.1667, 1.0, 0.0679], ["C", 0.3333, 0.3333, 0.0679], ["C", 0.5, 0.6667, 0.0679], ["C", 0.5, 0.1667, 0.0679], ["C", 0.6667, 0.5, 0.0679], ["C", 0.8333, 0.8333, 0.0679], ["C", 0.6667, 1.0, 0.0679], ["C", 0.8333, 0.3333, 0.0679], ["C", 0.0, 0.6667, 0.0679], ["C", 0.0, 0.1667, 0.0679], ["Si", 0.1667, 0.5, 0.1088], ["Si", 0.3333, 0.8333, 0.1088], ["Si", 0.1667, 1.0, 0.1088], ["Si", 0.3333, 0.3333, 0.1088], ["Si", 0.5, 0.6667, 0.1088], ["Si", 0.5, 0.1667, 0.1088], ["Si", 0.6667, 0.5, 0.1088], ["Si", 0.8333, 0.8333, 0.1088], ["Si", 0.6667, 1.0, 0.1088], ["Si", 0.8333, 0.3333, 0.1088], ["Si", 0.0, 0.6667, 0.1088], ["Si", 0.0, 0.1667, 0.1088], ["C", 0.1667, 0.6667, 0.1225], ["C", 0.3333, 0.0, 0.1225], ["C", 0.1667, 0.1667, 0.1225], ["C", 0.3333, 0.5, 0.1225], ["C", 0.5, 0.8333, 0.1225], ["C", 0.5, 0.3333, 0.1225], ["C", 0.6667, 0.6667, 0.1225], ["C", 0.8333, 0.0, 0.1225], ["C", 0.6667, 0.1667, 0.1225], ["C", 0.8333, 0.5, 0.1225], ["C", 0.0, 0.8333, 0.1225], ["C", 0.0, 0.3333, 0.1225], ["Si", 0.1667, 0.6667, 0.1633], ["Si", 0.3333, 0.0, 0.1633], ["Si", 0.1667, 0.1667, 0.1633], ["Si", 0.3333, 0.5, 0.1633], ["Si", 0.5, 0.8333, 0.1633], ["Si", 0.5, 0.3333, 0.1633], ["Si", 0.6667, 0.6667, 0.1633], ["Si", 0.8333, 0.0, 0.1633], ["Si", 0.6667, 0.1667, 0.1633], ["Si", 0.8333, 0.5, 0.1633], ["Si", 0.0, 0.8333, 0.1633], ["Si", 0.0, 0.3333, 0.1633], ["C", 1.0, 0.5, 0.1767], ["C", 0.1667, 0.8333, 0.1767], ["C", 0.0, 0.0, 0.1767], ["C", 0.1667, 0.3333, 0.1767], ["C", 0.3333, 0.6667, 0.1767], ["C", 0.3333, 0.1667, 0.1767], ["C", 0.5, 0.5, 0.1767], ["C", 0.6667, 0.8333, 0.1767], ["C", 0.5, 1.0, 0.1767], ["C", 0.6667, 0.3333, 0.1767], ["C", 0.8333, 0.6667, 0.1767], ["C", 0.8333, 0.1667, 0.1767], ["Si", 1.0, 0.5, 0.2177], ["Si", 0.1667, 0.8333, 0.2177], ["Si", 0.0, 0.0, 0.2177], ["Si", 0.1667, 0.3333, 0.2177], ["Si", 0.3333, 0.6667, 0.2177], ["Si", 0.3333, 0.1667, 0.2177], ["Si", 0.5, 0.5, 0.2177], ["Si", 0.6667, 0.8333, 0.2177], ["Si", 0.5, 1.0, 0.2177], ["Si", 0.6667, 0.3333, 0.2177], ["Si", 0.8333, 0.6667, 0.2177], ["Si", 0.8333, 0.1667, 0.2177], ["C", 0.1667, 0.6667, 0.2313], ["C", 0.3333, 0.0, 0.2313], ["C", 0.1667, 0.1667, 0.2313], ["C", 0.3333, 0.5, 0.2313], ["C", 0.5, 0.8333, 0.2313], ["C", 0.5, 0.3333, 0.2313], ["C", 0.6667, 0.6667, 0.2313], ["C", 0.8333, 0.0, 0.2313], ["C", 0.6667, 0.1667, 0.2313], ["C", 0.8333, 0.5, 0.2313], ["C", 0.0, 0.8333, 0.2313], ["C", 0.0, 0.3333, 0.2313], ["H", 0.1667, 0.6667, 0.2544], ["H", 0.3333, 0.0, 0.2544], ["H", 0.1667, 0.1667, 0.2544], ["H", 0.3333, 0.5, 0.2544], ["H", 0.5, 0.8333, 0.2544], ["H", 0.5, 0.3333, 0.2544], ["H", 0.6667, 0.6667, 0.2544], ["H", 0.8333, 0.0, 0.2544], ["H", 0.6667, 0.1667, 0.2544], ["H", 0.8333, 0.5, 0.2544], ["H", 0.0, 0.8333, 0.2544], ["H", 0.0, 0.3333, 0.2544], ["O", 0.1706, 0.8582, 0.629], ["O", 0.9403, 0.6425, 0.6827], ["O", 0.9095, 0.8963, 0.9169], ["O", 0.836, 0.2101, 0.7147], ["O", 0.8059, 0.1373, 0.9639], ["O", 0.3514, 0.2034, 0.8653], ["Si", 0.9866, 0.2131, 0.7206], ["O", 0.0329, 0.1936, 0.9021], ["O", 0.6138, 0.1572, 0.9188], ["O", 0.034, 0.0213, 0.9666], ["Si", 0.9967, 0.3172, 0.8904], ["O", 0.3678, 0.1853, 0.8045], ["Si", 0.9216, 0.8102, 0.7947], ["O", 0.4237, 0.3688, 0.7116], ["O", 0.2345, 0.3053, 0.8292], ["Si", 0.7919, 0.6311, 0.6952], ["Si", 0.3168, 0.6534, 0.686], ["O", 0.6893, 0.863, 0.627], ["Si", 0.9496, 0.5246, 0.9293], ["Si", 0.4779, 0.771, 0.7418], ["Si", 0.1784, 0.0271, 0.9522], ["O", 0.142, 0.1743, 0.7796], ["O", 0.525, 0.4831, 0.8738], ["O", 0.8576, 0.8061, 0.7067], ["O", 0.9397, 0.4912, 0.8301], ["O", 0.0043, 0.5291, 0.6309], ["O", 0.1062, 0.9845, 0.6733], ["O", 0.0622, 0.3681, 0.8033], ["O", 0.1296, 0.2814, 0.7016], ["Si", 0.8331, 0.481, 0.8034], ["O", 0.6216, 0.2879, 0.8703], ["O", 0.1729, 0.8775, 0.9638], ["O", 0.4866, 0.5037, 0.6264], ["O", 0.1799, 0.0596, 0.9182], ["O", 0.2044, 0.3647, 0.9642], ["O", 0.8515, 0.8312, 0.8241], ["Si", 0.8491, 0.7313, 0.9284], ["Si", 0.0862, 0.4818, 0.8326], ["Si", 0.6332, 0.9046, 0.8842], ["O", 0.6329, 0.0929, 0.6763], ["O", 0.3229, 0.1603, 0.9666], ["O", 0.9328, 0.0477, 0.7318], ["Si", 0.3536, 0.5076, 0.9522], ["O", 0.4569, 0.9134, 0.741], ["Si", 0.4091, 0.9836, 0.7661], ["O", 0.9526, 0.1088, 0.8232], ["O", 0.8557, 0.8333, 0.7656], ["O", 0.496, 0.3166, 0.9167], ["Si", 0.2189, 0.0769, 0.783], ["Si", 0.9863, 0.5362, 0.6659], ["O", 0.6456, 0.8233, 0.7358], ["Si", 0.5699, 0.3855, 0.7243], ["O", 0.0962, 0.9269, 0.7976], ["Si", 0.7354, 0.2423, 0.6932], ["O", 0.9681, 0.6808, 0.919], ["O", 0.8837, 0.6446, 0.7954], ["Si", 0.6219, 0.3007, 0.9329], ["O", 0.0359, 0.0013, 0.8665], ["Be", 0.322, 0.2353, 0.8359], ["O", 0.3434, 0.518, 0.6738], ["O", 0.3893, 0.5235, 0.9183], ["Si", 0.2245, 0.9998, 0.6509], ["Si", 0.5356, 0.265, 0.7877], ["O", 0.4258, 0.7002, 0.7747], ["Si", 0.8372, 0.0042, 0.64], ["Si", 0.0249, 0.425, 0.7703], ["Si", 0.904, 0.9704, 0.8447], ["O", 0.7184, 0.5465, 0.7257], ["Si", 0.4801, 0.9765, 0.6624], ["O", 0.6744, 0.953, 0.9176], ["O", 0.5306, 0.732, 0.8829], ["O", 0.836, 0.1486, 0.6277], ["O", 0.4959, 0.9847, 0.6277], ["O", 0.8354, 0.6991, 0.9635], ["O", 0.8579, 0.3761, 0.6747], ["O", 0.6847, 0.6462, 0.9159], ["O", 0.7745, 0.9467, 0.8652], ["O", 0.6701, 0.8514, 0.9666], ["O", 0.6248, 0.3036, 0.9672], ["Be", 0.2942, 0.3683, 0.6988], ["O", 0.5227, 0.9875, 0.9652], ["O", 0.3372, 0.644, 0.6267], ["O", 0.665, 0.5567, 0.6728], ["O", 0.8294, 0.234, 0.8808], ["O", 0.0419, 0.3204, 0.7496], ["O", 0.8677, 0.4051, 0.7762], ["O", 0.0914, 0.4063, 0.8617], ["O", 0.661, 0.3761, 0.8099], ["O", 0.5338, 0.3479, 0.7595], ["O", 0.8119, 0.6587, 0.6269], ["O", 0.4299, 0.8134, 0.6747], ["Si", 0.8174, 0.8777, 0.7348], ["O", 0.0299, 0.4498, 0.9124], ["Si", 0.0383, 0.0408, 0.9007], ["O", 0.3013, 0.142, 0.6288], ["Si", 0.1, 0.2321, 0.8086], ["O", 0.3551, 0.0113, 0.6712], ["O", 0.779, 0.4285, 0.9238], ["O", 0.236, 0.6247, 0.823], ["O", 0.5483, 0.1228, 0.7805], ["O", 0.6266, 0.2799, 0.7113], ["Si", 0.4931, 0.3198, 0.8812], ["Be", 0.6868, 0.521, 0.6417], ["Be", 0.9585, 0.9439, 0.6824], ["O", 0.978, 0.0051, 0.6251], ["O", 0.144, 0.5945, 0.7705], ["O", 0.3234, 0.8618, 0.7912], ["O", 0.4898, 0.5027, 0.9674], ["O", 0.9951, 0.5238, 0.9628], ["O", 0.1964, 0.3569, 0.6276], ["Si", 0.6652, 0.9875, 0.951], ["O", 0.147, 0.5917, 0.6806], ["O", 0.3446, 0.6471, 0.9651], ["Si", 0.5356, 0.597, 0.8981], ["O", 0.8574, 0.9992, 0.6737], ["Si", 0.6579, 0.1717, 0.8844], ["Si", 0.2865, 0.6954, 0.7905], ["Si", 0.3418, 0.5017, 0.6384], ["O", 0.3613, 0.6528, 0.7199], ["O", 0.2952, 0.0393, 0.757], ["O", 0.6597, 0.3705, 0.6289], ["O", 0.5708, 0.0065, 0.872]]}, "structure_after_r2scan": {"lattice_angstrom": [[9.228, 5.328, 0.0], [-9.228, 5.328, 0.0], [0.0, 0.0, 46.268]], "sites_fractional": [["Si", 0.9979, 0.5036, 0.5946], ["Si", 0.1658, 0.8362, 0.5931], ["Si", 0.9956, 0.9986, 0.59], ["Si", 0.1665, 0.332, 0.5915], ["Si", 0.3327, 0.6641, 0.5912], ["Si", 0.3274, 0.1612, 0.5933], ["Si", 0.4986, 0.4987, 0.5899], ["Si", 0.6677, 0.8342, 0.5914], ["Si", 0.4983, 0.9964, 0.5925], ["Si", 0.6647, 0.3382, 0.5944], ["Si", 0.8309, 0.6653, 0.5926], ["Si", 0.8319, 0.1642, 0.5925], ["C", 0.1659, 0.6679, 0.5803], ["C", 0.3334, 0.9993, 0.579], ["C", 0.1648, 0.1656, 0.5785], ["C", 0.3314, 0.4984, 0.5771], ["C", 0.4989, 0.8314, 0.5787], ["C", 0.495, 0.3293, 0.5792], ["C", 0.665, 0.6665, 0.5782], ["C", 0.831, 0.0003, 0.5767], ["C", 0.6652, 0.1678, 0.5808], ["C", 0.8334, 0.4996, 0.5789], ["C", 0.9989, 0.8324, 0.5788], ["C", 0.999, 0.3353, 0.5806], ["Si", 0.166, 0.6669, 0.5386], ["Si", 0.3334, 0.0, 0.5382], ["Si", 0.1668, 0.1667, 0.5378], ["Si", 0.3329, 0.4996, 0.5371], ["Si", 0.4999, 0.8328, 0.5379], ["Si", 0.4989, 0.3318, 0.5382], ["Si", 0.6666, 0.6668, 0.5377], ["Si", 0.8326, 0.9999, 0.5371], ["Si", 0.6664, 0.1672, 0.5389], ["Si", 0.8336, 0.4996, 0.5385], ["Si", 0.9997, 0.8326, 0.5381], ["Si", 0.9994, 0.3339, 0.5386], ["C", 0.1667, 0.5, 0.5244], ["C", 0.3333, 0.8333, 0.5244], ["C", 0.1667, 1.0, 0.5244], ["C", 0.3333, 0.3333, 0.5244], ["C", 0.5, 0.6667, 0.5244], ["C", 0.5, 0.1667, 0.5244], ["C", 0.6667, 0.5, 0.5244], ["C", 0.8333, 0.8333, 0.5244], ["C", 0.6667, 1.0, 0.5244], ["C", 0.8333, 0.3333, 0.5244], ["C", 0.0, 0.6667, 0.5244], ["C", 0.0, 0.1667, 0.5244], ["Si", 0.1667, 0.5, 0.4835], ["Si", 0.3333, 0.8333, 0.4835], ["Si", 0.1667, 1.0, 0.4835], ["Si", 0.3333, 0.3333, 0.4835], ["Si", 0.5, 0.6667, 0.4835], ["Si", 0.5, 0.1667, 0.4835], ["Si", 0.6667, 0.5, 0.4835], ["Si", 0.8333, 0.8333, 0.4835], ["Si", 0.6667, 1.0, 0.4835], ["Si", 0.8333, 0.3333, 0.4835], ["Si", 0.0, 0.6667, 0.4835], ["Si", 0.0, 0.1667, 0.4835], ["C", 0.1667, 0.6667, 0.4698], ["C", 0.3333, 0.0, 0.4698], ["C", 0.1667, 0.1667, 0.4698], ["C", 0.3333, 0.5, 0.4698], ["C", 0.5, 0.8333, 0.4698], ["C", 0.5, 0.3333, 0.4698], ["C", 0.6667, 0.6667, 0.4698], ["C", 0.8333, 0.0, 0.4698], ["C", 0.6667, 0.1667, 0.4698], ["C", 0.8333, 0.5, 0.4698], ["C", 0.0, 0.8333, 0.4698], ["C", 0.0, 0.3333, 0.4698], ["Si", 0.1667, 0.6667, 0.429], ["Si", 0.3333, 0.0, 0.429], ["Si", 0.1667, 0.1667, 0.429], ["Si", 0.3333, 0.5, 0.429], ["Si", 0.5, 0.8333, 0.429], ["Si", 0.5, 0.3333, 0.429], ["Si", 0.6667, 0.6667, 0.429], ["Si", 0.8333, 0.0, 0.429], ["Si", 0.6667, 0.1667, 0.429], ["Si", 0.8333, 0.5, 0.429], ["Si", 0.0, 0.8333, 0.429], ["Si", 0.0, 0.3333, 0.429], ["C", 1.0, 0.5, 0.4155], ["C", 0.1667, 0.8333, 0.4155], ["C", 0.0, 0.0, 0.4155], ["C", 0.1667, 0.3333, 0.4155], ["C", 0.3333, 0.6667, 0.4155], ["C", 0.3333, 0.1667, 0.4155], ["C", 0.5, 0.5, 0.4155], ["C", 0.6667, 0.8333, 0.4155], ["C", 0.5, 1.0, 0.4155], ["C", 0.6667, 0.3333, 0.4155], ["C", 0.8333, 0.6667, 0.4155], ["C", 0.8333, 0.1667, 0.4155], ["Si", 1.0, 0.5, 0.3746], ["Si", 0.1667, 0.8333, 0.3746], ["Si", 0.0, 0.0, 0.3746], ["Si", 0.1667, 0.3333, 0.3746], ["Si", 0.3333, 0.6667, 0.3746], ["Si", 0.3333, 0.1667, 0.3746], ["Si", 0.5, 0.5, 0.3746], ["Si", 0.6667, 0.8333, 0.3746], ["Si", 0.5, 1.0, 0.3746], ["Si", 0.6667, 0.3333, 0.3746], ["Si", 0.8333, 0.6667, 0.3746], ["Si", 0.8333, 0.1667, 0.3746], ["C", 0.1667, 0.6667, 0.361], ["C", 0.3333, 0.0, 0.361], ["C", 0.1667, 0.1667, 0.361], ["C", 0.3333, 0.5, 0.361], ["C", 0.5, 0.8333, 0.361], ["C", 0.5, 0.3333, 0.361], ["C", 0.6667, 0.6667, 0.361], ["C", 0.8333, 0.0, 0.361], ["C", 0.6667, 0.1667, 0.361], ["C", 0.8333, 0.5, 0.361], ["C", 0.0, 0.8333, 0.361], ["C", 0.0, 0.3333, 0.361], ["H", 0.1667, 0.6667, 0.3379], ["H", 0.3333, 0.0, 0.3379], ["H", 0.1667, 0.1667, 0.3379], ["H", 0.3333, 0.5, 0.3379], ["H", 0.5, 0.8333, 0.3379], ["H", 0.5, 0.3333, 0.3379], ["H", 0.6667, 0.6667, 0.3379], ["H", 0.8333, 0.0, 0.3379], ["H", 0.6667, 0.1667, 0.3379], ["H", 0.8333, 0.5, 0.3379], ["H", 0.0, 0.8333, 0.3379], ["H", 0.0, 0.3333, 0.3379], ["Si", 0.9986, 0.5036, 0.9977], ["Si", 0.1693, 0.84, 0.999], ["Si", 0.0046, 0.0042, 0.0011], ["Si", 0.1725, 0.3377, 0.9995], ["Si", 0.3362, 0.6657, 0.0001], ["Si", 0.3358, 0.1692, 0.0015], ["Si", 0.501, 0.5013, 0.0022], ["Si", 0.6676, 0.8337, 0.0013], ["Si", 0.5034, 0.9978, 0.0001], ["Si", 0.6618, 0.3297, 0.0011], ["Si", 0.8342, 0.6729, 0.9987], ["Si", 0.8315, 0.1639, 0.999], ["C", 0.1677, 0.6695, 0.0112], ["C", 0.3376, 0.0014, 0.0134], ["C", 0.1693, 0.1712, 0.0143], ["C", 0.3339, 0.5011, 0.0152], ["C", 0.4998, 0.8318, 0.0143], ["C", 0.5002, 0.3346, 0.0147], ["C", 0.6687, 0.6683, 0.0137], ["C", 0.8363, 0.0016, 0.0137], ["C", 0.6681, 0.1665, 0.0138], ["C", 0.8319, 0.5018, 0.0117], ["C", 0.0014, 0.8347, 0.0135], ["C", 0.0004, 0.335, 0.0106], ["Si", 0.1668, 0.6674, 0.0535], ["Si", 0.3343, 0.9998, 0.0543], ["Si", 0.1672, 0.168, 0.0547], ["Si", 0.3332, 0.5, 0.0551], ["Si", 0.4994, 0.8326, 0.0547], ["Si", 0.4995, 0.3332, 0.0551], ["Si", 0.6673, 0.6671, 0.0546], ["Si", 0.8341, 0.0005, 0.0545], ["Si", 0.6669, 0.1662, 0.0545], ["Si", 0.8332, 0.5006, 0.0537], ["Si", 1.0, 0.8331, 0.0543], ["Si", 0.9998, 0.3334, 0.0534], ["C", 0.1667, 0.5, 0.0679], ["C", 0.3333, 0.8333, 0.0679], ["C", 0.1667, 1.0, 0.0679], ["C", 0.3333, 0.3333, 0.0679], ["C", 0.5, 0.6667, 0.0679], ["C", 0.5, 0.1667, 0.0679], ["C", 0.6667, 0.5, 0.0679], ["C", 0.8333, 0.8333, 0.0679], ["C", 0.6667, 1.0, 0.0679], ["C", 0.8333, 0.3333, 0.0679], ["C", 0.0, 0.6667, 0.0679], ["C", 0.0, 0.1667, 0.0679], ["Si", 0.1667, 0.5, 0.1088], ["Si", 0.3333, 0.8333, 0.1088], ["Si", 0.1667, 1.0, 0.1088], ["Si", 0.3333, 0.3333, 0.1088], ["Si", 0.5, 0.6667, 0.1088], ["Si", 0.5, 0.1667, 0.1088], ["Si", 0.6667, 0.5, 0.1088], ["Si", 0.8333, 0.8333, 0.1088], ["Si", 0.6667, 1.0, 0.1088], ["Si", 0.8333, 0.3333, 0.1088], ["Si", 0.0, 0.6667, 0.1088], ["Si", 0.0, 0.1667, 0.1088], ["C", 0.1667, 0.6667, 0.1225], ["C", 0.3333, 0.0, 0.1225], ["C", 0.1667, 0.1667, 0.1225], ["C", 0.3333, 0.5, 0.1225], ["C", 0.5, 0.8333, 0.1225], ["C", 0.5, 0.3333, 0.1225], ["C", 0.6667, 0.6667, 0.1225], ["C", 0.8333, 0.0, 0.1225], ["C", 0.6667, 0.1667, 0.1225], ["C", 0.8333, 0.5, 0.1225], ["C", 0.0, 0.8333, 0.1225], ["C", 0.0, 0.3333, 0.1225], ["Si", 0.1667, 0.6667, 0.1633], ["Si", 0.3333, 0.0, 0.1633], ["Si", 0.1667, 0.1667, 0.1633], ["Si", 0.3333, 0.5, 0.1633], ["Si", 0.5, 0.8333, 0.1633], ["Si", 0.5, 0.3333, 0.1633], ["Si", 0.6667, 0.6667, 0.1633], ["Si", 0.8333, 0.0, 0.1633], ["Si", 0.6667, 0.1667, 0.1633], ["Si", 0.8333, 0.5, 0.1633], ["Si", 0.0, 0.8333, 0.1633], ["Si", 0.0, 0.3333, 0.1633], ["C", 1.0, 0.5, 0.1767], ["C", 0.1667, 0.8333, 0.1767], ["C", 0.0, 0.0, 0.1767], ["C", 0.1667, 0.3333, 0.1767], ["C", 0.3333, 0.6667, 0.1767], ["C", 0.3333, 0.1667, 0.1767], ["C", 0.5, 0.5, 0.1767], ["C", 0.6667, 0.8333, 0.1767], ["C", 0.5, 1.0, 0.1767], ["C", 0.6667, 0.3333, 0.1767], ["C", 0.8333, 0.6667, 0.1767], ["C", 0.8333, 0.1667, 0.1767], ["Si", 1.0, 0.5, 0.2177], ["Si", 0.1667, 0.8333, 0.2177], ["Si", 0.0, 0.0, 0.2177], ["Si", 0.1667, 0.3333, 0.2177], ["Si", 0.3333, 0.6667, 0.2177], ["Si", 0.3333, 0.1667, 0.2177], ["Si", 0.5, 0.5, 0.2177], ["Si", 0.6667, 0.8333, 0.2177], ["Si", 0.5, 1.0, 0.2177], ["Si", 0.6667, 0.3333, 0.2177], ["Si", 0.8333, 0.6667, 0.2177], ["Si", 0.8333, 0.1667, 0.2177], ["C", 0.1667, 0.6667, 0.2313], ["C", 0.3333, 0.0, 0.2313], ["C", 0.1667, 0.1667, 0.2313], ["C", 0.3333, 0.5, 0.2313], ["C", 0.5, 0.8333, 0.2313], ["C", 0.5, 0.3333, 0.2313], ["C", 0.6667, 0.6667, 0.2313], ["C", 0.8333, 0.0, 0.2313], ["C", 0.6667, 0.1667, 0.2313], ["C", 0.8333, 0.5, 0.2313], ["C", 0.0, 0.8333, 0.2313], ["C", 0.0, 0.3333, 0.2313], ["H", 0.1667, 0.6667, 0.2544], ["H", 0.3333, 0.0, 0.2544], ["H", 0.1667, 0.1667, 0.2544], ["H", 0.3333, 0.5, 0.2544], ["H", 0.5, 0.8333, 0.2544], ["H", 0.5, 0.3333, 0.2544], ["H", 0.6667, 0.6667, 0.2544], ["H", 0.8333, 0.0, 0.2544], ["H", 0.6667, 0.1667, 0.2544], ["H", 0.8333, 0.5, 0.2544], ["H", 0.0, 0.8333, 0.2544], ["H", 0.0, 0.3333, 0.2544], ["O", 0.1699, 0.8523, 0.6285], ["O", 0.9376, 0.6231, 0.6827], ["O", 0.9059, 0.8865, 0.9162], ["O", 0.8384, 0.1972, 0.7136], ["O", 0.8057, 0.1349, 0.9635], ["O", 0.3541, 0.1945, 0.8649], ["Si", 0.9863, 0.1956, 0.7197], ["O", 0.0294, 0.183, 0.9027], ["O", 0.6114, 0.1507, 0.9185], ["O", 0.0337, 0.0172, 0.966], ["Si", 0.9959, 0.3074, 0.8905], ["O", 0.3715, 0.168, 0.8042], ["Si", 0.9259, 0.7946, 0.7953], ["O", 0.4237, 0.3529, 0.7108], ["O", 0.2355, 0.2861, 0.8274], ["Si", 0.7914, 0.6161, 0.6951], ["Si", 0.3149, 0.6389, 0.6858], ["O", 0.6891, 0.8573, 0.6267], ["Si", 0.9491, 0.5169, 0.929], ["Si", 0.4804, 0.7496, 0.7419], ["Si", 0.1783, 0.0222, 0.9522], ["O", 0.1463, 0.1545, 0.778], ["O", 0.5217, 0.4754, 0.8736], ["O", 0.8604, 0.7914, 0.7065], ["O", 0.9438, 0.4705, 0.829], ["O", 0.0053, 0.5214, 0.6304], ["O", 0.1065, 0.9741, 0.6732], ["O", 0.0637, 0.3483, 0.8022], ["O", 0.1295, 0.2622, 0.7007], ["Si", 0.8373, 0.4645, 0.8027], ["O", 0.6227, 0.2824, 0.87], ["O", 0.1728, 0.8731, 0.9637], ["O", 0.4851, 0.4982, 0.626], ["O", 0.1783, 0.0491, 0.9179], ["O", 0.2032, 0.3615, 0.9639], ["O", 0.8552, 0.8154, 0.8246], ["Si", 0.8473, 0.7231, 0.9287], ["Si", 0.0892, 0.4599, 0.832], ["Si", 0.6349, 0.8997, 0.8841], ["O", 0.6322, 0.0761, 0.6756], ["O", 0.3225, 0.157, 0.9661], ["O", 0.9282, 0.0311, 0.7319], ["Si", 0.3524, 0.5043, 0.9522], ["O", 0.4668, 0.8962, 0.7418], ["Si", 0.4153, 0.9637, 0.7668], ["O", 0.9533, 0.0892, 0.8211], ["O", 0.8647, 0.8192, 0.7656], ["O", 0.4964, 0.3109, 0.9165], ["Si", 0.2234, 0.0577, 0.7828], ["Si", 0.9852, 0.5199, 0.6652], ["O", 0.6468, 0.7972, 0.7358], ["Si", 0.5694, 0.3682, 0.7235], ["O", 0.1009, 0.9104, 0.7981], ["Si", 0.736, 0.2263, 0.692], ["O", 0.9658, 0.6726, 0.9189], ["O", 0.8876, 0.6289, 0.7957], ["Si", 0.6223, 0.2953, 0.9328], ["O", 0.0346, 0.994, 0.8666], ["Be", 0.325, 0.2199, 0.8351], ["O", 0.3426, 0.5055, 0.6734], ["O", 0.3872, 0.5175, 0.9182], ["Si", 0.2252, 0.9928, 0.6504], ["Si", 0.5389, 0.2474, 0.7871], ["O", 0.4279, 0.6756, 0.7744], ["Si", 0.8367, 0.9971, 0.6398], ["Si", 0.0275, 0.4079, 0.7696], ["Si", 0.903, 0.9572, 0.8443], ["O", 0.7169, 0.5301, 0.7254], ["Si", 0.4768, 0.9635, 0.6619], ["O", 0.6792, 0.9527, 0.9172], ["O", 0.5331, 0.7269, 0.8831], ["O", 0.8364, 0.142, 0.6277], ["O", 0.4917, 0.9739, 0.6274], ["O", 0.8333, 0.6927, 0.9634], ["O", 0.8566, 0.3581, 0.6729], ["O", 0.6842, 0.6365, 0.9154], ["O", 0.7706, 0.9379, 0.8634], ["O", 0.6692, 0.848, 0.9661], ["O", 0.6274, 0.3039, 0.9668], ["Be", 0.2942, 0.3519, 0.6977], ["O", 0.523, 0.9852, 0.9648], ["O", 0.3355, 0.6372, 0.6267], ["O", 0.665, 0.5467, 0.6726], ["O", 0.8292, 0.2263, 0.8804], ["O", 0.0435, 0.3039, 0.7486], ["O", 0.8712, 0.3909, 0.775], ["O", 0.0925, 0.3851, 0.8614], ["O", 0.6648, 0.3612, 0.8087], ["O", 0.5321, 0.3241, 0.7584], ["O", 0.8136, 0.6537, 0.6268], ["O", 0.4241, 0.8008, 0.675], ["Si", 0.8204, 0.8599, 0.7348], ["O", 0.0307, 0.4453, 0.9111], ["Si", 0.0366, 0.0316, 0.9009], ["O", 0.3008, 0.1356, 0.6286], ["Si", 0.1017, 0.2121, 0.8068], ["O", 0.3554, 0.003, 0.6708], ["O", 0.7796, 0.4185, 0.9224], ["O", 0.2407, 0.601, 0.8227], ["O", 0.553, 0.1052, 0.7809], ["O", 0.6286, 0.2659, 0.71], ["Si", 0.4934, 0.3133, 0.881], ["Be", 0.6913, 0.5147, 0.6412], ["Be", 0.958, 0.9314, 0.6816], ["O", 0.9779, 0.9997, 0.6249], ["O", 0.148, 0.577, 0.7703], ["O", 0.331, 0.8411, 0.7918], ["O", 0.4894, 0.5007, 0.967], ["O", 0.9927, 0.5144, 0.9624], ["O", 0.1944, 0.3506, 0.6271], ["Si", 0.6657, 0.985, 0.9508], ["O", 0.1438, 0.5729, 0.6807], ["O", 0.3438, 0.6444, 0.9647], ["Si", 0.5341, 0.5896, 0.8983], ["O", 0.8564, 0.9866, 0.6735], ["Si", 0.6578, 0.1655, 0.8843], ["Si", 0.2911, 0.6739, 0.7904], ["Si", 0.34, 0.4942, 0.6377], ["O", 0.3606, 0.6369, 0.7197], ["O", 0.2991, 0.016, 0.7573], ["O", 0.6601, 0.3648, 0.6285], ["O", 0.5714, 0.0005, 0.8717]]}, "definitions": "The barrier for holes is the channel's valence edge less the insulator's, and that for electrons is the insulator's conduction edge less the channel's. By our own rule, the glass's valence edge passes over one filled level for every 20 anions, which in oxides usually puts it 0.2 to 0.7 eV under the highest, and with nitrogen can put it further. Its conduction edge passes over up to as many empty levels that are spread over fewer than ten atoms.", "run_times": ["r²SCAN and HSE06 on the channel's crystal (8 atoms): 8 s on 16 vCPUs (Intel Xeon).", "melt, quench and vibrations of the glass with PET-MAD, 6 runs (116 atoms): 2,391 to 2,605 s each on 4 vCPUs (AMD EPYC).", "r²SCAN relaxation of the glass in the DFT code, 6 runs (116 atoms): 122 to 390 s each on 16 vCPUs (AMD EPYC, Intel Xeon).", "levels of the glass in the DFT code, once with HSE06 and twice with dielectric-dependent PBE0, 6 runs (116 atoms): 245 to 318 s each on 16 vCPUs (AMD EPYC, Intel Xeon).", "melt and quench of the insulator on the channel with PET-MAD, 10 runs (290 atoms): 1,322 to 1,901 s each on 16 vCPUs (AMD EPYC).", "r²SCAN relaxation of the stack in the DFT code, 10 runs (386 atoms): 154 to 470 s each on 16 vCPUs (Intel Xeon)."]}